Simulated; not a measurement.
{"formula": "C4H10CuN2O4", "space_group": "C2/m", "property": "electric field gradients and quadrupole couplings", "method": {"name": "r²SCAN+rVV10", "program": "dft", "known_error": "In our tests on 74 crystals, none a known magnet or with a U, 83 quadrupole couplings lay typically 10% from the measured ones, but small ones can be far off, and in four salts with nearly degenerate d orbitals Fe's Mössbauer splittings were mostly 1.6 to 3 times too large."}, "notes": ["The gradients are for atoms at rest. Vzz is the tensor's principal value of largest size. A coupling is the size of eQVzz/h, for the isotope's tabulated quadrupole moment Q (Stone, IAEA, INDC(NDS)-0833, 2021). A site's number counts its element's sites in the structure's order.", "The gradients are those of the magnetic state, whose order, uneven filling of the orbitals or slight distortion can give a site a gradient or an asymmetry that the structure's symmetry forbids. Where it makes a site's atoms differ, the largest is given. An NQR line leaves out the hyperfine field of that order, which would split it.", "Our tests had no ²H, and no ¹⁴N in a molecule. Where water or a CH₃, NH₃ or NH₄ group turns, a measured coupling is an average, and can be far smaller.", "The remaining notes are on the crystal's structure and ground state.", "r²SCAN binds monovalent Cu in oxides too weakly against divalent Cu and the metal, by about 0.1 eV for each Cu atom in our test against measurement. So it makes Cu₂O unstable against CuO and Cu, though the real one is stable.", "Without a U, the gap in r²SCAN+rVV10 of a compound with moments on an open d shell can be several times too narrow.", "r²SCAN+rVV10 can choose the wrong magnetic order, or give one to a crystal that really has none."], "caution": "Some of these results are doubtful; see the notes after them.", "values": {"sites": {"N": {"Vzz_1e21_V_per_m2": -4.54, "asymmetry": 0.02, "isotope": "14N", "quadrupole_coupling_size_MHz": 2.25, "highest_NQR_line_MHz": 1.7}, "H1": {"Vzz_1e21_V_per_m2": 2.79, "asymmetry": 0.03, "isotope": "2H", "quadrupole_coupling_size_MHz": 0.193, "highest_NQR_line_MHz": 0.146}, "H2": {"Vzz_1e21_V_per_m2": 2.75, "asymmetry": 0.05, "isotope": "2H", "quadrupole_coupling_size_MHz": 0.19, "highest_NQR_line_MHz": 0.145}, "H3": {"Vzz_1e21_V_per_m2": 3.37, "asymmetry": 0.06, "isotope": "2H", "quadrupole_coupling_size_MHz": 0.233, "highest_NQR_line_MHz": 0.179}, "H4": {"Vzz_1e21_V_per_m2": 3.32, "asymmetry": 0.06, "isotope": "2H", "quadrupole_coupling_size_MHz": 0.229, "highest_NQR_line_MHz": 0.175}, "H5": {"Vzz_1e21_V_per_m2": 3.25, "asymmetry": 0.08, "isotope": "2H", "quadrupole_coupling_size_MHz": 0.224, "highest_NQR_line_MHz": 0.172}, "Cu": {"Vzz_1e21_V_per_m2": -8.1, "asymmetry": 0.84, "Vzz_axis": "at 85° to its shortest bond (to N)", "isotope": "63Cu", "quadrupole_coupling_size_MHz": 43.1, "highest_NQR_line_MHz": 23.9}, "C1": {"Vzz_1e21_V_per_m2": 0.49, "asymmetry": 0.44}, "C2": {"Vzz_1e21_V_per_m2": 3.86, "asymmetry": 0.47}, "C3": {"Vzz_1e21_V_per_m2": 3.94, "asymmetry": 0.42}, "C4": {"Vzz_1e21_V_per_m2": 0.47, "asymmetry": 0.52}, "O1": {"Vzz_1e21_V_per_m2": -14.6, "asymmetry": 0.24, "isotope": "17O", "quadrupole_coupling_size_MHz": 9.03, "highest_NQR_line_MHz": 2.68}, "O2": {"Vzz_1e21_V_per_m2": 10.4, "asymmetry": 0.63, "isotope": "17O", "quadrupole_coupling_size_MHz": 6.42, "highest_NQR_line_MHz": 1.81}, "O3": {"Vzz_1e21_V_per_m2": -13.9, "asymmetry": 0.3, "isotope": "17O", "quadrupole_coupling_size_MHz": 8.59, "highest_NQR_line_MHz": 2.53}, "O4": {"Vzz_1e21_V_per_m2": 9.66, "asymmetry": 0.54, "isotope": "17O", "quadrupole_coupling_size_MHz": 5.98, "highest_NQR_line_MHz": 1.71}}}, "structure": {"cell": {"a": 13.462, "b": 7.116, "c": 8.652, "beta": 124.09}, "sites": [["N", "8j", 0.1667, 0.2236, 0.1714], ["H", "8j", 0.0853, 0.3785, 0.6728], ["H", "8j", 0.109, 0.1207, 0.5517], ["H", "8j", 0.0884, 0.1721, 0.1467], ["H", "8j", 0.1813, 0.1582, 0.0809], ["H", "8j", 0.2311, 0.1774, 0.3026], ["Cu", "4i", 0.341, 0, 0.8554], ["C", "4i", 0.067, 0, 0.5719], ["C", "4i", 0.1002, 0, 0.7709], ["C", "4i", 0.4352, 0, 0.6519], ["C", "4i", 0.473, 0, 0.3962], ["O", "4i", 0.0208, 0, 0.8023], ["O", "4i", 0.2129, 0, 0.9034], ["O", "4i", 0.3256, 0, 0.5277], ["O", "4i", 0.478, 0, 0.8264]], "relaxed_in": "r²SCAN+rVV10", "starting_structure": "a measured one from the Crystallography Open Database"}, "ground_state": {"method": "r²SCAN+rVV10", "program": "dft", "energy_above_hull_meV_per_atom": 97, "magnetic_order": "antiferromagnetic"}, "notes_on_the_results": {"notes": ["By Löwdin's projections, Cu's d orbitals hold 9.32 electrons, and dxy + dx²−y² − (dxz + dyz)/2 − dz² is −0.58, with z along the axis of Vzz. These counts move charge from anions to cations, so they compare only between sites with like neighbours, and to about 0.03 electron. A positive imbalance makes Vzz more positive, but uneven p orbitals, which aren't counted, often outweigh it.", "Where the asymmetry is near 1, Vzz's sign and axis say little.", "The remaining notes are on the crystal's structure and ground state.", "Its volume ends 6% smaller than in the measured structure from which it began. The calculation leaves out thermal and zero-point expansion."]}, "run_times": {"this_property": ["r²SCAN+rVV10 single point with electric field gradients (84 atoms, 64 k-points, spin-polarised): 78 s on 16 vCPUs (AMD EPYC).", "r²SCAN+rVV10 single point (84 atoms, 64 k-points, spin-polarised): 1.9 min on 16 vCPUs (AMD EPYC).", "Together these used 52 vCPU-minutes."]}}